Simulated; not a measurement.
{"formula": "Y2BiWO8", "space_group": "Cmmm", "property": "surface energy and work function", "of": {"face": "(0 1 0)", "termination": "2 O, with Y2BiWO4 at 1.30 Å beneath it as cut"}, "method": {"name": "r²SCAN on a slab", "program": "dft", "known_error": "In our r²SCAN tests, work functions were 0.2 eV too low on average and up to 0.7 (37 faces of 16 crystals), and five elements' mean surface energies within 21% of measurement; compounds' are untested."}, "notes": ["The surface stress is rough: in our test on one face of a metal, it went from 0.8 to 1.9 N/m with the mesh and the thickness.", "The cut breaks 8.5 Y–O (2.29 Å) bonds per nm², for the two new faces together.", "The slab is bare and stoichiometric. A learned potential (PET-OMat) chose its cut and starting positions, from which r²SCAN relaxed it. A reconstruction may have been missed, and no other thickness was tried.", "The values leave out spin–orbit coupling."], "structure": {"cell": {"a": 6.952, "b": 7.158, "c": 6.751}, "sites": [["Y", "4k", 0, 0, 0.2575], ["Bi", "2b", 0.5, 0, 0], ["W", "2c", 0.5, 0, 0.5], ["O", "4g", 0.1944, 0, 0], ["O", "4h", 0.2252, 0, 0.5], ["O", "8n", 0, 0.3185, 0.2854]], "relaxed_in": "r²SCAN", "starting_structure": "a calculated one from the Alexandria database", "slab": {"atoms": 36, "thickness_A": 10.7, "surface_cell": {"a": 6.75, "b": 6.95, "gamma": 90.0}}}, "values": {"surface_energy_J_per_m2": 0.66, "work_function_eV": 5.98, "tensile_surface_stress_averaged_over_directions_N_per_m": 1.0, "outer_atoms_move_out_from_slab_middle_A": {"O": 0.01}}, "ground_state": {"method": "r²SCAN", "program": "dft", "energy_above_hull_meV_per_atom": 131, "magnetic_order": "none"}, "notes_on_the_results": {"notes": ["The remaining notes are on the crystal's structure and ground state.", "The ground state's Fermi level lies about 0.9 eV below a gap of about 1.2 eV, with 1 hole between them for every 12 atoms."]}, "run_times": {"this_property": ["The learned potential PET-OMat, first guess at the structure, which DFT may not use (12 atoms): 18 s on 4 vCPUs (Intel Xeon).", "The learned potential PET-OMat, screening and relaxations of candidate slabs, 3 runs (at most 112 atoms): from 78 s (1 face) to 6.5 min (13 faces) on 16 vCPUs, summing to 10 min.", "r²SCAN relaxation in a fixed cell, 3 runs (cell with vacuum): from 43 s (36 atoms, 36 k-points, 9 steps) to 2.4 min (36 atoms, 48 k-points, 13 steps) on 16 vCPUs (Intel Xeon), summing to 4.4 min.", "r²SCAN single point, 6 runs: from 18 s (12 atoms, 1,216 k-points) to 87 s (48 atoms, 66 k-points, cell with vacuum) on 16 vCPUs (Intel Xeon), summing to 4.4 min.", "r²SCAN single point with band energies (48 atoms, 66 k-points, bands at 22 k-points, cell with vacuum): 67 s on 16 vCPUs (Intel Xeon).", "Together these used 5.4 vCPU-hours.", "These runs were for 3 cuts of its faces together."]}}